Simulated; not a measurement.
{"step": "AlHF* → AlH* + F*", "face": "Al₃Ti(110)", "about": "Part of a network of reactions for the thermal atomic layer deposition of Al3Ti on itself. The slab was cut from the crystal at rev-vdW-DF2's lattice (a = 3.833, c = 8.610 Å), and is 8.1 Å thick, with its lowest 57% of atoms held and Al outermost. In rev-vdW-DF2 it had the lowest surface energy of 23 endings of 9 low-index faces that aren't polar, each in its smallest cell, at chemical potentials midway between those of the film's equilibria with its two neighbouring solids. In rev-vdW-DF2's tests of this slab with Cl, CO and an adatom, a finer k-mesh than the energies' moved an energy of adsorption by up to 0.03 eV (1.9%), a wider cell (where the site was the same) by 0.007 eV (0.5%), and more held layers by 0.07 eV (4.5%), where the percentages are of those energies' mean size.", "method": "Plane-wave PAW DFT in our DFT code. rev-vdW-DF2 made the structures and vibrations, from starts that learned potentials proposed, and r²SCAN+rVV10, optB88-vdW and RPBE are single points on those structures. optB88-vdW is close kin to rev-vdW-DF2, so their agreement shows little, and RPBE has no dispersion, so it binds large fragments too weakly. A star marks what is adsorbed. Each fragment is alone in its cell on a clean face, where a film that grows is crowded and rough. Energies are electronic, with no zero-point energy unless they say so. The slab is Al66Ti18, with its lowest 48 atoms held, in a cell of 1.40 nm² by 25 Å, with a dipole correction. Its k-mesh is 2×2 shifted for structures and 3×3 shifted for energies, which are extrapolated from a Gaussian smearing of 0.2 eV. Each energy had a search for lower electronic states. rev-vdW-DF2's also tested for a magnet, and the other methods have spin only where it found one. Wavenumbers are with the slab held still, so by the reduced mass the stretch of a bond to one of its atoms is too low, by up to about half where that atom is much the lighter. Reactants and products are each at their lowest found, and apart, from runs that aren't among those timed here. Atoms count as bonded within 1.22 times the sum of their covalent radii plus 0.1 Å, and hollows of different stacking aren't told apart.", "search": "The learned potential PET-MAD began 18 scans and 40 guesses with the bonds half made, and refined the lowest, which it also tried at 24 other places. Another learned potential climbed from 32 copies of the lowest tops. DFT tried 1 of the lowest paths, and a lower one may exist. Moves between sites and conformers are taken to be faster than the step. One calculator jumped between all these structures, which is the likely cause of any warning on its trajectory's energy.", "known_errors": ["Against 15 barriers of small molecules on Ru, Rh, Ir and NiAl, derived from measurements (three are those of functionals that match molecular beams, one of them RPBE), the mean absolute error was 0.41 eV (46% of the mean size) in rev-vdW-DF2, 0.50 (55%) in r²SCAN+rVV10, 0.35 (39%) in optB88-vdW and 0.16 (18%) in RPBE. On average rev-vdW-DF2 put the 7 from the gas 0.56 eV (77%) too low, the 5 splittings on the surface 0.29 eV (31%) too low and the 3 recombinations 0.28 eV (22%) too high. In rev-vdW-DF2, 29 differences between them of over 0.2 eV (0.87 on average) were 58% off, and 86% had the right sign. So rev-vdW-DF2 missed our pass mark (0.2 eV and 25%, with differences under 50% off and 85% right in sign). RPBE met it. Trends between faces are barely tested. No measured case had a halogen, a precursor or a large ligand, or was on Mo or a silicide.", "In all 26 whole reactions that were checked against tabulated enthalpies (of metal halides, carbonyls and RuO₄), all four methods put the way from the gaseous precursor to the film too far uphill, by a mean 1.6 to 1.9 eV a molecule (47% to 57% of the mean size). Their spread doesn't show this error, and how it's shared among the steps is unknown.", "A random 162 steps were searched again on PET-MAD alone, about three times as hard and from another seed. In rev-vdW-DF2 its top was over 0.1 eV lower (about 14% of a typical barrier) in 24, and that much higher in 11. Only 10 of the lower ones were converged saddles that lead to the products, and those were at most 0.5 eV lower.", "As a test of the program alone, VASP made r²SCAN+rVV10 single points on the same structures for 1099 steps of smaller fragments without spin. Its barriers differed from our DFT code's by a mean 0.004 eV (0.6% of their mean size), and by at most 0.03."], "outcome": "The top is a saddle that was converged on DFT's forces, with a negative curvature along its mode. DFT relaxations from its two sides gave the structures before and after it. Those could stop at 0.05 eV/Å, so either may be a shelf and no true minimum.", "top_above_the_reactants_eV": {"rev-vdW-DF2": 0.52, "r²SCAN+rVV10": 0.62, "optB88-vdW": 0.53, "RPBE": 0.53, "range": "0.10 eV, 18% of their mean size (0.10 eV without RPBE)"}, "reaction_energy_eV": {"rev-vdW-DF2": 0.43, "r²SCAN+rVV10": 0.46, "optB88-vdW": 0.44, "RPBE": 0.42, "range": "0.04 eV, 9% of their mean size (0.03 eV without RPBE)", "signs": "agree"}, "rates": {"about": "By transition-state theory, at kT/h over the highest in free energy of the top and the two sides, with no tunnelling, diffusion or count of equivalent paths. Where two fragments meet, a constant is per site, and is to be multiplied by both coverages. The adsorbate's atoms vibrate harmonically on a rigid slab, with imaginary modes and those under 50 cm⁻¹ raised to that, which understates the entropy of what is loosely bound.", "°C": [200, 300, 400], "forward": {"rev-vdW-DF2_zero_point_change_to_the_top_eV": -0.03, "rev-vdW-DF2_prefactor_over_the_top_at_300_°C_per_s": "8.8e+12", "log10_rate_constant_per_s": {"rev-vdW-DF2": [7.6, 8.6, 9.3], "r²SCAN+rVV10": [6.7, 7.8, 8.6], "optB88-vdW": [7.5, 8.5, 9.2], "RPBE": [7.6, 8.6, 9.2], "range": [0.9, 0.8, 0.7], "range_without_RPBE": [0.9, 0.8, 0.7]}}, "backward": {"rev-vdW-DF2_zero_point_change_to_the_top_eV": -0.01, "rev-vdW-DF2_prefactor_over_the_top_at_300_°C_per_s": "4.0e+12", "log10_rate_constant_per_s": {"rev-vdW-DF2": [11.6, 11.8, 11.9], "r²SCAN+rVV10": [10.9, 11.2, 11.5], "optB88-vdW": [11.7, 11.8, 12.0], "RPBE": [11.5, 11.7, 11.8], "range": [0.8, 0.6, 0.5], "range_without_RPBE": [0.8, 0.6, 0.5]}}}, "in_rev-vdW-DF2": {"apart": {"AlHF*": "Al to 4 Al and 1 Ti; F to 1 Al", "AlH*": "Al to 4 Al and 1 Ti", "F*": "F to 2 Al"}, "along_the_path": {"before": {"eV_against_the_top_on_the_structures_mesh": -0.51, "parting_Al1–F2_Å": 1.88, "bonded": "Al to 4 Al and 1 Ti; F to 1 Al"}, "top": {"eV_against_the_top_on_the_structures_mesh": 0.0, "parting_Al1–F2_Å": 2.68, "bonded": "Al to 4 Al and 1 Ti; F to 2 Al"}, "after": {"eV_against_the_top_on_the_structures_mesh": -0.04, "parting_Al1–F2_Å": 2.83, "bonded": "Al to 4 Al and 1 Ti; F to 2 Al"}}, "at_the_top": {"bonds_to_the_slab_Å": {"Al1–Ti(s)": [2.55], "Al1–Al(s)": [2.79, 2.85, 2.95, 3.08], "F2–Al(s)": [1.8, 2.31]}, "own_bonds_Å": {"Al1–H3": 1.6}, "bader_charge_e": -1.03, "bader_charges_e": {"Al1": 0.62, "F2": -0.96, "H3": -0.69}, "work_function_eV": {"clean": 4.3, "with_it": 4.5}, "d_band_centre_of_the_bonded_atoms_when_clean_eV": 1.23, "largest_move_of_a_slab_atom_Å": 0.15, "wavenumbers_cm-1": "94i 76 120 170 268 366 405 456 1841", "structure_Å": "Al1 0.00 0.00 1.26; F2 0.59 -2.60 1.53; H3 -0.21 0.10 2.84; Ti(s) 0.25 -0.08 -1.28; Al(s) -1.12 -2.30 0.02; Al(s) 1.63 2.11 -0.01; Al(s) 1.67 -2.32 0.11; Al(s) -1.16 2.19 -0.03"}}, "run_times": ["a search for a fragment's poses with the learned potential PET-MAD (87 atoms): 101 s on 16 vCPUs (AMD EPYC).", "a search for a step's saddles with the learned potential PET-MAD (87 atoms): 904 s on 16 vCPUs (Intel Xeon).", "rev-vdW-DF2 search for a saddle and its ends in our DFT code, with the learned potential PET-MAD choosing the steps (87 atoms): 329 s on 16 vCPUs (Intel Xeon).", "rev-vdW-DF2 relaxation of a slab in our DFT code (84 atoms): 22 s on 16 vCPUs (AMD EPYC).", "rev-vdW-DF2 single point on a slab in our DFT code, with a search for lower electronic states, 3 runs (84 to 87 atoms): 16 to 647 s each on 16 vCPUs (AMD EPYC, Intel Xeon).", "r²SCAN+rVV10 single point on a slab in our DFT code, with a search for lower electronic states, 2 runs (84 to 87 atoms): 87 to 98 s each on 16 vCPUs (AMD EPYC).", "optB88-vdW single point on a slab in our DFT code, with a search for lower electronic states, 2 runs (84 to 87 atoms): 23 to 54 s each on 16 vCPUs (AMD EPYC, Intel Xeon).", "RPBE single point on a slab in our DFT code, with a search for lower electronic states, 2 runs (84 to 87 atoms): 21 to 30 s each on 16 vCPUs (AMD EPYC).", "searches for saddles and their ends with a learned potential, and not DFT (87 atoms): 6 s on one shared H100.", "rev-vdW-DF2 force constants of an adsorbate by finite differences in our DFT code (87 atoms): 182 s on 16 vCPUs (AMD EPYC)."]}